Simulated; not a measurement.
{"formula": "Zn3Te2Se", "space_group": "Cc", "property": "point defect", "of": {"defect": "Se vacancy"}, "method": {"name": "HSE06 supercell at one k-point, with the atoms held where r²SCAN+rVV10 left them after a search in PBEsol, and corrected for its size", "program": "VASP 6.6.1, with our DFT code for the band gap and the permittivities, and pydefect 0.10.1 for the correction", "known_error": "Seven anion vacancies' levels were 0.5 eV from measured ones on average."}, "notes": ["Charges from +2 to −4 were calculated, in a supercell of 48 atoms whose images lie 11.1 Å apart. There, at one mean-value k-point, away from Γ, VASP relaxed 20 defect structures with PBEsol, and then, with r²SCAN+rVV10, the best at each charge that the defect held. A relaxation stops, often at its first step in the second functional, once it is predicted to gain under 4 meV more in the first or 8 meV in the second, and that gain is counted. One that runs out of steps may have up to 50 meV left. The size correction (after Kumagai and Oba) uses a static permittivity of 10.1 to 10.2 by axis.", "Only the nearest neighbours are listed, so longer bonds may be left out.", "The remaining notes are on the crystal's structure and ground state.", "The gap in r²SCAN+rVV10 is typically 20 to 30% too narrow, by our tests.", "With spin–orbit coupling a gap in r²SCAN+rVV10 is usually too narrow, so it needn't be nearer the real one than the gap without."], "values": {"host_band_gap_eV": 2.23, "stable_charges": [2, 0, -2], "transition_levels": [{"charges": "+2/0", "above_valence_band_eV": 0.95, "below_conduction_band_eV": 1.28}, {"charges": "0/-2", "above_valence_band_eV": 1.71, "below_conduction_band_eV": 0.52}]}, "structure": {"cell": {"a": 7.269, "b": 12.589, "c": 7.265, "beta": 109.43}, "sites": [["Zn", "4a", 0, 0.0751, 0], ["Zn", "4a", 0.0044, 0.2396, 0.5187], ["Zn", "4a", 0.0268, 0.4165, 0.0199], ["Te", "4a", 0.3847, 0.0846, 0.1374], ["Te", "4a", 0.3854, 0.253, 0.6371], ["Se", "4a", 0.3853, 0.42, 0.1382]], "relaxed_in": "r²SCAN+rVV10", "starting_structure": "a calculated one from the Alexandria database"}, "ground_state": {"method": "r²SCAN+rVV10", "program": "our DFT code", "energy_above_hull_meV_per_atom": 13, "magnetic_order": "none"}, "notes_on_the_results": {"notes": ["VASP then ran HSE06 on six of the defect's structures and on the perfect cell, with the atoms held. Those are the states that were stable in r²SCAN or might become so, and the hybrid hasn't tested any other charge. The valence-band top is the perfect cell's highest level, moved by r²SCAN's step from its k-point to the true top, and the gap of 2.2 eV is HSE06's by our DFT code. These values leave out spin–orbit coupling, which narrows the ground state's gap by 0.21 eV.", "As the Fermi level rises through the gap, the defect's charge goes from +2 to 0, then −2. (+2/0) lies 0.95 eV above the valence-band top and 1.28 eV below the conduction-band bottom. It takes more than one electron at once (negative U), and there the charge +1 lies 0.49 eV higher. (0/−2) lies 1.71 eV above the valence-band top and 0.52 eV below the conduction-band bottom. It takes more than one electron at once (negative U), and there the charge −1 lies 0.12 eV higher.", "Counting from the valence-band top, the study from r²SCAN+rVV10's energies, in the same gap, has (+2/0) at 0.83 eV; (0/−2) at 1.56 eV.", "At a charge of +2, its 4 nearest Zn (at first 2.47 Å away) move about 0.65 Å outwards. At a charge of 0, its 4 nearest Zn (at first 2.47 Å away) move by up to 0.6 Å outwards and 0.7 Å inwards. At a charge of −2, one Zn atom nearby moves 1.3 Å towards the site, and then has 1 Zn at 2.43 Å and 2 Te at 2.74 to 2.86 Å, while one other Zn atom moves 1.0 Å towards the site."]}, "run_times": {"this_property": ["Our DFT code, r²SCAN single point, 2 runs (12 atoms): 22 s (5×5×5 k-mesh) and 29 s (36 k-points) on 4 vCPUs.", "Our DFT code, r²SCAN single point with band energies, 2 runs (12 atoms, 36 k-points): 11 s (bands at 83 k-points) and 11 s (bands at 19 k-points) on 16 vCPUs (AMD EPYC).", "Our DFT code, r²SCAN single point with band energies (12 atoms, 4×4×4 k-mesh, bands at 4 k-points): 25 s on 4 vCPUs (AMD EPYC).", "Our DFT code, HSE06 single point with band energies (12 atoms, 36 k-points, bands at 2 k-points): 2.5 min on 16 vCPUs (AMD EPYC).", "Our DFT code, r²SCAN DFPT Γ-point phonons, permittivity and Born charges with their ground state (12 atoms, 60 k-points, 5×5×5 k-mesh for the density and further k-points of its own for the field's response): 3.7 min on 16 vCPUs (AMD EPYC).", "pydefect, finite-size charge corrections, 27 runs: 2 to 4 s each on 4 vCPUs, summing to 67 s.", "Its runs, timed or not, include those on the perfect crystal, and the semilocal search for the defect's structures."]}}